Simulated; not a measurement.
{"formula": "Ce2Ni3CuSi4", "space_group": "P-4m2", "property": "plasma frequency and Fermi velocity", "method": {"name": "r²SCAN", "program": "Our DFT code and BoltzTraP2 26.3.1", "known_error": "In our tests on 28 metals, its plasma frequencies missed the measured ones by 13% in the median and were mostly too high, most of all in the magnets Fe and FeSn, at 1.7 and 2.6 times the measured."}, "notes": ["BoltzTraP2 interpolated the bands from 15246 irreducible k-points. The sums over the Fermi surface are at 300 K, without spin–orbit coupling. The plasma frequency is Drude's, unscreened. All electrons are taken to have one mean free path λ, which isn't calculated. Correlations that make electrons heavier are left out.", "These are the figures of the magnetic order that is given, and can change much with that order.", "Where Ce's 4f states lie at the Fermi level, their correlation can make the real velocity and plasma frequency far lower.", "The remaining notes are on the crystal's structure and ground state.", "r²SCAN leaves the 4f electron of trivalent Ce at the Fermi level, which can make an insulator a metal. A partly filled 4f shell has several states in r²SCAN, and a calculation can end in one that is up to 0.1 eV per atom above the lowest."], "caution": "The crystal's structure or ground state is in some doubt; see the notes after the results.", "structure": {"cell": {"a": 4.03, "c": 9.502}, "sites": [["Ce", "2g", 0, 0.5, 0.2518], ["Ni", "1a", 0, 0, 0], ["Ni", "2g", 0, 0.5, 0.6214], ["Cu", "1b", 0.5, 0.5, 0], ["Si", "1c", 0.5, 0.5, 0.5], ["Si", "1d", 0, 0, 0.5], ["Si", "2g", 0, 0.5, 0.8679]], "relaxed_in": "r²SCAN", "starting_structure": "a calculated one from the Alexandria database"}, "values": {"plasma_frequency_eV": 2.78, "rms_fermi_velocity_1e5_m_per_s": 2.79, "resistivity_times_mean_free_path_1e-16_ohm_m2": 20.7, "lowest_plasma_frequency_eV": 2.03, "highest_plasma_frequency_eV": 3.09, "resistivity_times_mean_free_path_along_best_axis_1e-16_ohm_m2": 17.4, "resistivity_times_mean_free_path_along_worst_axis_1e-16_ohm_m2": 33.1}, "ground_state": {"method": "r²SCAN", "program": "our DFT code", "energy_above_hull_meV_per_atom": 3, "magnetic_order": "antiferromagnetic"}, "repeats": [{"of": "a sum over the Fermi surface", "report": ["Fermi surface at 300 K, on the structure that our DFT code relaxed, by BoltzTraP2 on VASP's bands in r²SCAN without spin–orbit coupling.", "The plasma frequency is 3.39 eV in the ab plane and 1.99 along c, with a root mean square of 3.00. The root-mean-square velocity is 3.13 × 10⁵ m/s. On its own k-mesh and at 300 K, this sum has 0.54 states per eV and atom at the Fermi level.", "With one mean free path for all electrons, the resistivity times that path is 14.0 × 10⁻¹⁶ Ω m² in the ab plane and 37.5 along c, with a harmonic mean of 17.7.", "Each run chooses its own uniform k-mesh, which here has 3,584 points, so part of any difference from another run may be the mesh's.", "In these bands the largest site moment is 0.00 μB, against the ground state's 0.54 μB."], "run_times": {"this_calculation": ["BoltzTraP2, band interpolation and Boltzmann transport, 3 runs (10 atoms, 9 bands): from 3 s (100 irreducible k-points) to 7 s (580 irreducible k-points) on 4 vCPUs, summing to 14 s."]}}], "notes_on_the_results": {"notes": ["The plasma frequency is 3.09 eV in the ab plane and 2.03 along c, with a root mean square of 2.78. On their own k-mesh, these sums have 0.59 states per eV and atom at the Fermi level.", "The resistivity times λ is 17.4 × 10⁻¹⁶ Ω m² in the ab plane and 33.1 along c, with a harmonic mean of 20.7.", "The remaining notes are on the crystal's structure and ground state.", "Only some starts reach its moments, and DFT often gives such a metal moments that the real one lacks, so this one's may not be real."]}, "run_times": {"this_property": ["Our DFT code, r²SCAN single point with band energies, 81 runs (20 atoms, 288 k-points, spin-polarised): from 41 s (bands at 60 k-points) to 10 min (bands at 321 k-points) on 16 vCPUs, summing to 3.6 h.", "BoltzTraP2, band interpolation and Boltzmann transport, 5 runs (20 atoms): from 4 s (26 bands, 60 irreducible k-points) to 34 s (28 bands, 2,016 irreducible k-points) on 4 vCPUs (AMD EPYC), summing to 58 s.", "BoltzTraP2, band interpolation and Boltzmann transport, 2 runs (20 atoms, 28 bands): 2.0 min (5,450 irreducible k-points) and 17 min (15,246 irreducible k-points) on 32 vCPUs.", "Together these used 68 vCPU-hours."]}}